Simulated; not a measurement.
{"formula": "KHTeOF4", "space_group": "P2_1", "property": "Seebeck coefficient against doping and temperature", "of": {"carriers": "holes"}, "method": {"name": "Boltzmann equation at a constant relaxation time, on HSE06's bands with spin–orbit coupling, as our own script fitted them to its levels and r²SCAN's", "program": "The DFT code and BoltzTraP2 26.3.1", "known_error": "In our only tests with gaps over 1 eV in r²SCAN, on three oxides and TiCoSb, whose gaps reach 2.2 eV, it fell short of all 14 measured coefficients, typically by a third."}, "notes": ["BoltzTraP2 interpolated the bands from 191 k-points that symmetry leaves distinct, and misses further points near the edges by about 1 meV.", "Each mass is that of one parabolic band with as many holes and the same conductivity or Seebeck coefficient.", "While one sign of carrier conducts, the coefficient depends on how the relaxation time changes with energy, and not on its length. The second set of values has scattering in proportion to the density of states, which in doped crystals missed measurements by more, nearly always falling short, and sometimes had the wrong sign.", "Doping only moves the Fermi level in the static crystal's bands, which is crude at 10²¹ per cm³. Phonon drag and polarons are left out, and whether the crystal can be so doped or so heated isn't calculated.", "The remaining notes are on the crystal's structure and ground state.", "The gap of a halide in r²SCAN is typically 25 to 35% too narrow, by our tests."], "caution": "Some of these results are doubtful; see the notes after them.", "values": {"net_doping_per_cm3": [1e+18, 1e+19, 1e+20, 1e+21], "seebeck_coefficient_microvolt_per_K": {"300 K": [802, 604, 405, 204], "600 K": [836, 638, 439, 238], "900 K": [848, 649, 450, 248]}, "seebeck_coefficient_with_scattering_by_density_of_states_microvolt_per_K": {"300 K": [808, 610, 411, 209], "600 K": [851, 653, 454, 254], "900 K": [875, 676, 478, 278]}, "seebeck_coefficient_by_axis_microvolt_per_K": {"best conducting": {"300 K": [800, 601, 402, 201], "600 K": [831, 633, 434, 232], "900 K": [840, 642, 443, 241]}, "second": {"300 K": [816, 618, 419, 216], "600 K": [858, 659, 460, 260], "900 K": [873, 675, 476, 275]}, "third": {"300 K": [807, 609, 410, 216], "600 K": [868, 670, 472, 272], "900 K": [884, 685, 487, 286]}}, "conductivity_over_relaxation_time_1e18_per_ohm_m_s": {"300 K": [0.0031, 0.031, 0.31, 3.1], "600 K": [0.0029, 0.029, 0.29, 2.9], "900 K": [0.0026, 0.026, 0.26, 2.5]}, "conductivity_over_relaxation_time_by_axis_1e18_per_ohm_m_s": {"best conducting": {"300 K": [0.0077, 0.077, 0.77, 7.8], "600 K": [0.0071, 0.071, 0.71, 7.0], "900 K": [0.0062, 0.062, 0.62, 6.0]}, "second": {"300 K": [0.0011, 0.011, 0.11, 1.1], "600 K": [0.0012, 0.012, 0.12, 1.2], "900 K": [0.0012, 0.012, 0.12, 1.2]}, "third": {"300 K": [0.00034, 0.0034, 0.034, 0.33], "600 K": [0.00038, 0.0038, 0.038, 0.38], "900 K": [0.0004, 0.004, 0.04, 0.4]}}, "fermi_level_below_the_valence_band_top_eV": {"300 K": [-0.19, -0.13, -0.07, 0.0], "600 K": [-0.41, -0.29, -0.17, -0.05], "900 K": [-0.65, -0.47, -0.29, -0.1]}, "conductivity_mass_in_electron_masses": {"300 K": [9.2, 9.2, 9.2, 9.2], "600 K": [9.7, 9.7, 9.8, 9.9], "900 K": [11, 11, 11, 11]}, "seebeck_mass_in_electron_masses": {"300 K": [11, 11, 11, 9.9], "600 K": [7.1, 7.1, 7.1, 6.6], "900 K": [5.2, 5.2, 5.1, 4.8]}, "highest_power_factor_over_relaxation_time_1e10_W_per_m_K2_s": {"300 K": 13, "600 K": 16, "900 K": 16}, "doping_at_that_power_factor_per_cm3": {"300 K": 1e+21, "600 K": 1e+21, "900 K": 1e+21}, "seebeck_coefficient_at_that_power_factor_microvolt_per_K": {"300 K": 204, "600 K": 238, "900 K": 248}, "gap_of_these_bands_eV": 6.68}, "structure": {"cell": {"a": 4.965, "b": 6.824, "c": 7.575, "beta": 105.94}, "sites": [["K", "2a", 0.1686, 0, 0.2911], ["H", "2a", 0.25, 0.4582, 0.3713], ["Te", "2a", 0.4436, 0.9358, 0.8294], ["O", "2a", 0.4304, 0.393, 0.3844], ["F", "2a", 0.0866, 0.0158, 0.6321], ["F", "2a", 0.1722, 0.3418, 0.0387], ["F", "2a", 0.3389, 0.6509, 0.7809], ["F", "2a", 0.4009, 0.7038, 0.179]], "relaxed_in": "r²SCAN", "starting_structure": "a calculated one from the Materials Project"}, "ground_state": {"method": "r²SCAN", "program": "dft", "energy_above_hull_meV_per_atom": 0, "magnetic_order": "none"}, "notes_on_the_results": {"notes": ["The holes are so heavy that they may hop rather than move in bands, which the calculation assumes.", "The bands are r²SCAN's, corrected by a fit to HSE06's own levels at 39 k-points. Near the edges the fit misses a point that is left out of it by about 2 meV, on average.", "The bands have a gap of 6.68 eV, against a gap of 5.75 eV in r²SCAN with spin–orbit coupling.", "Within 0.3 eV of their top, the valence bands have maxima at the zone-boundary point k = (0.5, 0, −0.5) (one valley), at the zone-boundary point k = (0.5, 0.5, 0) (one valley, in one spin–orbit branch, 0.01 eV lower) and at the zone-boundary point k = (0.5, 0.5, 0) (one valley, in one spin–orbit branch, 0.03 eV lower). Here k is in the reciprocal axes of the conventional cell. Valleys with a barrier of under 15 meV between them count as one. Where the coupling parts the spins, a valley that is named for a point may lie beside it.", "The values without an axis are for grains of all orientations side by side. In so low a symmetry the axes are the conductivity's principal ones, which are found anew at each doping and temperature. It can conduct under 5% as well along the third as it does at best, so the coefficient there is of little use.", "The highest power factor is sought among the dopings of 10¹⁷ to 10²¹ per cm³ that give the coefficient the carriers' own sign, and leave the Fermi level within 0.5 eV of the gap. At 300, 600 and 900 K it is still rising at one of those limits.", "The remaining notes are on the crystal's structure and ground state.", "The crystal's relaxation moved far from the starting structure."]}, "run_times": {"this_property": ["r²SCAN+SOC single point with band energies, 6 runs (16 atoms, 40 k-points): from 7 s (bands at 5 k-points) to 54 s (bands at 85 k-points) on 16 vCPUs, summing to 2.7 min.", "Gaussian-process model of a hybrid's correction to the bands, 3 runs: 1 to 2 s each on 4 vCPUs (AMD EPYC), summing to 4 s.", "HSE06+SOC single point with band energies, 2 runs (16 atoms, 20 k-points, light settings): 3.1 min (bands at 12 k-points) and 4.1 min (bands at 18 k-points) on 16 vCPUs (Intel Xeon).", "BoltzTraP2, band interpolation and Boltzmann transport (16 atoms, 16 bands, 191 irreducible k-points): 6 s on 4 vCPUs (AMD EPYC).", "BoltzTraP2, band interpolation and search for valleys (16 atoms, 16 bands, 191 irreducible k-points): 3 s on 4 vCPUs (AMD EPYC).", "Together these used 2.7 vCPU-hours."]}}